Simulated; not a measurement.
{"formula": "Pb3Zn3(TeO6)(PO4)2", "space_group": "P321", "property": "infrared spectrum", "method": {"name": "r²SCAN, from the harmonic vibrations at Γ and the Born charges", "program": "dft", "known_error": "In our tests of r²SCAN on 200 measured infrared and Raman lines of 41 crystals, half of the frequencies were within 1.6% and nine in ten within 7%, soft ones worst, but no intensity was compared with a measurement."}, "notes": ["By symmetry, the optical modes are 10A1, seen in Raman spectra alone; 12A2, seen in infrared spectra alone; and 22E, seen in both Raman and infrared spectra.", "Only a few kinds of bond are examined in naming a mode's motion, so it may also stretch others.", "The lines are at their harmonic, transverse frequencies. Stability away from Γ wasn't calculated. Intensities are areas, averaged over directions and for a mole of the formula as it's written. A relative one has the largest as 100, and is null where symmetry forbids the line. Brackets give the direction of the field that is absorbed. Only the main shares of the kinetic energy are given.", "The values leave out spin–orbit coupling.", "The remaining notes are on the crystal's structure and ground state.", "The gap in r²SCAN is typically 20 to 30% too narrow, by our tests.", "With spin–orbit coupling a gap in r²SCAN is usually too narrow, so it needn't be nearer the real one than the gap without."], "caution": "Some of these results are doubtful; see the notes after them.", "structure": {"cell": {"a": 8.402, "c": 5.195}, "sites": [["Pb", "3e", 0.4063, 0, 0], ["Zn", "3f", 0.7506, 0, 0.5], ["P", "2d", "1/3", "2/3", 0.4526], ["Te", "1a", 0, 0, 0], ["O", "2d", "1/3", "2/3", 0.7458], ["O", "6g", 0.0923, 0.2165, 0.7883], ["O", "6g", 0.2007, 0.7269, 0.3382]], "relaxed_in": "r²SCAN", "starting_structure": "a measured one from the Crystallography Open Database"}, "values": {"infrared_active_lines": 34, "strongest_line_cm-1": 1049, "its_intensity_km_per_mol": 2240, "total_intensity_km_per_mol": 15210, "highest_polar_longitudinal_frequency_cm-1": 1101, "lines": [{"frequency_cm-1": 43, "symmetry": "E (⊥ c)", "relative_intensity": 8, "raman_active": true, "kinetic_energy": "Pb 78%"}, {"frequency_cm-1": 48, "symmetry": "A2 (∥ c)", "relative_intensity": 4, "raman_active": false, "kinetic_energy": "O 76%", "motion": "turns PO₄ groups"}, {"frequency_cm-1": 55, "symmetry": "E (⊥ c)", "relative_intensity": 0, "raman_active": true, "kinetic_energy": "Pb 93%"}, {"frequency_cm-1": 79, "symmetry": "A2 (∥ c)", "relative_intensity": 0, "raman_active": false, "kinetic_energy": "Pb 78%"}, {"frequency_cm-1": 85, "symmetry": "A1", "relative_intensity": null, "raman_active": true, "kinetic_energy": "Pb 78%"}, {"frequency_cm-1": 91, "symmetry": "A2 (∥ c)", "relative_intensity": 3, "raman_active": false, "kinetic_energy": "Pb 33%, O 32%, Te 24%"}, {"frequency_cm-1": 92, "symmetry": "E (⊥ c)", "relative_intensity": 13, "raman_active": true, "kinetic_energy": "Zn 32%, Pb 31%, O 25%"}, {"frequency_cm-1": 99, "symmetry": "E (⊥ c)", "relative_intensity": 4, "raman_active": true, "kinetic_energy": "O 46%, Zn 28%, Pb 16%"}, {"frequency_cm-1": 114, "symmetry": "A1", "relative_intensity": null, "raman_active": true, "kinetic_energy": "O 80%", "motion": "turns PO₄ groups"}, {"frequency_cm-1": 118, "symmetry": "E (⊥ c)", "relative_intensity": 1, "raman_active": true, "kinetic_energy": "O 48%, Zn 32%"}, {"frequency_cm-1": 125, "symmetry": "A2 (∥ c)", "relative_intensity": 4, "raman_active": false, "kinetic_energy": "O 56%, Pb 16%"}, {"frequency_cm-1": 140, "symmetry": "E (⊥ c)", "relative_intensity": 45, "raman_active": true, "kinetic_energy": "O 53%, Zn 27%"}, {"frequency_cm-1": 159, "symmetry": "E (⊥ c)", "relative_intensity": 0, "raman_active": true, "kinetic_energy": "O 64%"}, {"frequency_cm-1": 162, "symmetry": "A2 (∥ c)", "relative_intensity": 17, "raman_active": false, "kinetic_energy": "O 56%, Zn 30%"}, {"frequency_cm-1": 163, "symmetry": "A1", "relative_intensity": null, "raman_active": true, "kinetic_energy": "O 46%, Zn 32%"}, {"frequency_cm-1": 192, "symmetry": "A1", "relative_intensity": null, "raman_active": true, "kinetic_energy": "Zn 49%, O 33%, P 15%"}, {"frequency_cm-1": 197, "symmetry": "E (⊥ c)", "relative_intensity": 4, "raman_active": true, "kinetic_energy": "Zn 56%, O 36%"}, {"frequency_cm-1": 206, "symmetry": "A2 (∥ c)", "relative_intensity": 4, "raman_active": false, "kinetic_energy": "Zn 68%, O 20%"}, {"frequency_cm-1": 222, "symmetry": "E (⊥ c)", "relative_intensity": 2, "raman_active": true, "kinetic_energy": "O 47%, Zn 41%"}, {"frequency_cm-1": 244, "symmetry": "E (⊥ c)", "relative_intensity": 20, "raman_active": true, "kinetic_energy": "O 79%"}, {"frequency_cm-1": 278, "symmetry": "E (⊥ c)", "relative_intensity": 10, "raman_active": true, "kinetic_energy": "O 73%, Zn 21%"}, {"frequency_cm-1": 279, "symmetry": "A1", "relative_intensity": null, "raman_active": true, "kinetic_energy": "O 95%"}, {"frequency_cm-1": 324, "symmetry": "E (⊥ c)", "relative_intensity": 5, "raman_active": true, "kinetic_energy": "O 74%, Te 22%"}, {"frequency_cm-1": 324, "symmetry": "A2 (∥ c)", "relative_intensity": 0, "raman_active": false, "kinetic_energy": "Te 44%, Zn 34%, O 21%"}, {"frequency_cm-1": 422, "symmetry": "E (⊥ c)", "relative_intensity": 12, "raman_active": true, "kinetic_energy": "O 95%", "motion": "bends PO₄ groups"}, {"frequency_cm-1": 431, "symmetry": "E (⊥ c)", "relative_intensity": 2, "raman_active": true, "kinetic_energy": "O 96%", "motion": "bends PO₄ groups"}, {"frequency_cm-1": 477, "symmetry": "E (⊥ c)", "relative_intensity": 3, "raman_active": true, "kinetic_energy": "O 98%"}, {"frequency_cm-1": 495, "symmetry": "A2 (∥ c)", "relative_intensity": 39, "raman_active": false, "kinetic_energy": "O 92%", "motion": "stretches Zn–O"}, {"frequency_cm-1": 526, "symmetry": "E (⊥ c)", "relative_intensity": 89, "raman_active": true, "kinetic_energy": "O 76%"}, {"frequency_cm-1": 538, "symmetry": "E (⊥ c)", "relative_intensity": 11, "raman_active": true, "kinetic_energy": "O 68%, P 31%", "motion": "bends PO₄ groups"}, {"frequency_cm-1": 557, "symmetry": "A1", "relative_intensity": null, "raman_active": true, "kinetic_energy": "O 99%"}, {"frequency_cm-1": 572, "symmetry": "E (⊥ c)", "relative_intensity": 23, "raman_active": true, "kinetic_energy": "O 78%", "motion": "bends PO₄ groups"}, {"frequency_cm-1": 584, "symmetry": "A2 (∥ c)", "relative_intensity": 37, "raman_active": false, "kinetic_energy": "O 76%, P 22%", "motion": "bends PO₄ groups"}, {"frequency_cm-1": 596, "symmetry": "A1", "relative_intensity": null, "raman_active": true, "kinetic_energy": "O 78%, P 21%", "motion": "bends PO₄ groups"}, {"frequency_cm-1": 630, "symmetry": "E (⊥ c)", "relative_intensity": 29, "raman_active": true, "kinetic_energy": "O 96%", "motion": "stretches Te–O and Zn–O"}, {"frequency_cm-1": 647, "symmetry": "A2 (∥ c)", "relative_intensity": 26, "raman_active": false, "kinetic_energy": "O 88%", "motion": "stretches Te–O"}, {"frequency_cm-1": 704, "symmetry": "E (⊥ c)", "relative_intensity": 18, "raman_active": true, "kinetic_energy": "O 94%", "motion": "stretches Te–O and Zn–O"}, {"frequency_cm-1": 726, "symmetry": "A1", "relative_intensity": null, "raman_active": true, "kinetic_energy": "O 99%", "motion": "stretches Te–O and Zn–O"}, {"frequency_cm-1": 948, "symmetry": "A2 (∥ c)", "relative_intensity": 0, "raman_active": false, "kinetic_energy": "O 100%", "motion": "stretches P–O symmetrically"}, {"frequency_cm-1": 949, "symmetry": "A1", "relative_intensity": null, "raman_active": true, "kinetic_energy": "O 100%", "motion": "stretches P–O symmetrically"}, {"frequency_cm-1": 982, "symmetry": "E (⊥ c)", "relative_intensity": 77, "raman_active": true, "kinetic_energy": "O 59%, P 41%", "motion": "stretches P–O antisymmetrically"}, {"frequency_cm-1": 1002, "symmetry": "E (⊥ c)", "relative_intensity": 68, "raman_active": true, "kinetic_energy": "O 61%, P 39%", "motion": "stretches P–O antisymmetrically"}, {"frequency_cm-1": 1049, "symmetry": "A2 (∥ c)", "relative_intensity": 100, "raman_active": false, "kinetic_energy": "O 56%, P 44%", "motion": "stretches P–O antisymmetrically"}, {"frequency_cm-1": 1063, "symmetry": "A1", "relative_intensity": null, "raman_active": true, "kinetic_energy": "O 57%, P 43%", "motion": "stretches P–O antisymmetrically"}]}, "ground_state": {"method": "r²SCAN", "program": "dft", "energy_above_hull_meV_per_atom": 0, "magnetic_order": "none"}, "notes_on_the_results": {"notes": ["The second strongest line, at 526 cm⁻¹, is 89% as strong as the strongest, so a small error could make them change places.", "The Born charges, as means over directions and each element's atoms, are 3.17 for Pb, 2.30 for Zn, 3.55 for P, 4.65 for Te and −2.01 for O. A line's dipole needn't follow from the mean Born charges, since their principal values run from −2.80 to −1.21 for O."]}, "run_times": {"this_property": ["r²SCAN DFPT Γ-point phonons, permittivity and Born charges with their ground state (23 atoms, 36 k-points, further k-points of its own for the field's response): 66 s on 16 vCPUs (AMD EPYC)."]}}